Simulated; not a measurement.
{"formula": "V2(PO4)3", "space_group": "P-1", "property": "magnetic ordering temperature, exchange couplings and magnons", "method": {"name": "r²SCAN+U (U = 1 eV on V) fit to collinear orders' energies, with a classical Monte Carlo", "program": "The DFT code and UppASD 6.0.2", "known_error": "On oxides and fluorides with a U it was mostly too low, and came within a quarter of the measured ordering temperature for 7 of 9 in our first test but only 1 of 11 in a second, where it gave 0.1 to 2 times the measured one, and it was far too high for a ferromagnetic iodide."}, "notes": ["These values belong to the calculated collinear order, which may well not be the real one, and another order would have others.", "The couplings are from the energies of collinear orders, with the relaxed crystal held. 22 runs were made, in cells of up to 68 atoms. The k-meshes have 24 to 48 points.", "The Curie–Weiss temperature is much rougher than an ordering temperature, and can have the wrong sign where couplings compete.", "A coupling's neighbours are the number of such pairs that an atom of its first site has, on average.", "With the same couplings, quantum spins S would have mean-field and Curie–Weiss temperatures (S + 1)/S times as large as these classical ones.", "With a U the couplings and magnons may still be too strong. Classical spins order too low, which can hide that in the temperature.", "An element's sites are numbered as they come in the structure.", "The remaining notes are on the crystal's structure and ground state.", "r²SCAN+U can choose the wrong magnetic order, or give one to a crystal that really has none.", "A U can give moments to a compound with one d electron that really has none, as it does the metal SrVO₃, and VO₂, whose ions really pair."], "caution": "Some of these results are doubtful; see the notes after them.", "values": {"curie_temperature_K": 8.6, "mean_field_temperature_K": 16, "curie_weiss_temperature_K": 16, "model_keeps_the_order": true, "magnon_bandwidth_meV": 15, "spin_wave_stiffness_meV_Å2": 26, "exchange_stiffness_pJ_per_m": 0.05, "mean_spins_with_what_they_induce_μB": {"V2": 1.0}, "chief_couplings": [{"pair": "V2–V2", "distance_Å": 4.87, "neighbours": 1, "J_meV": 1.13}, {"pair": "V2–V2", "distance_Å": 4.87, "neighbours": 1, "J_meV": 1.0}, {"pair": "V2–V2", "distance_Å": 5.0, "neighbours": 1, "J_meV": 1.54}, {"pair": "V2–V2", "distance_Å": 8.32, "neighbours": 2, "J_meV": 0.06}, {"pair": "V2–V2", "distance_Å": 8.34, "neighbours": 2, "J_meV": 0.09}, {"pair": "V2–V2", "distance_Å": 8.64, "neighbours": 2, "J_meV": 0.07}]}, "structure": {"cell": {"a": 8.286, "b": 8.318, "c": 8.601, "alpha": 61.39, "beta": 61.51, "gamma": 60.27}, "sites": [["V", "2i", 0.1398, 0.1332, 0.0838], ["V", "2i", 0.354, 0.3627, 0.4272], ["P", "2i", 0.0235, 0.4673, 0.2538], ["P", "2i", 0.2489, 0.9702, 0.7509], ["P", "2i", 0.4685, 0.7507, 0.2512], ["O", "2i", 0.0088, 0.3637, 0.9224], ["O", "2i", 0.0917, 0.9044, 0.7714], ["O", "2i", 0.0992, 0.2741, 0.2171], ["O", "2i", 0.1618, 0.5298, 0.5807], ["O", "2i", 0.1871, 0.4676, 0.2918], ["O", "2i", 0.1932, 0.992, 0.9402], ["O", "2i", 0.2315, 0.1653, 0.5984], ["O", "2i", 0.2684, 0.9107, 0.235], ["O", "2i", 0.3736, 0.1846, 0.9252], ["O", "2i", 0.4476, 0.813, 0.716], ["O", "2i", 0.4763, 0.5585, 0.265], ["O", "2i", 0.4882, 0.7436, 0.4227]], "relaxed_in": "r²SCAN+U (U = 1 eV on V)", "starting_structure": "a calculated one from the Alexandria database"}, "ground_state": {"method": "r²SCAN+U", "program": "dft", "energy_above_hull_meV_per_atom": 25, "magnetic_order": "ferromagnetic", "kind_of_order_is_decided_in_this_method": false}, "notes_on_the_results": {"notes": ["They are fitted to E = −Σ J e·e over pairs of unit vectors, so a positive J favours parallel spins. There are 10 couplings, out to 8.6 Å, which take in those of longer bonds. Of the couplings, 4 are too small to tell from none, and taken as none. The fit misses the energies by 0.06 meV per spin, where those energies span 3.9 meV per spin. With only 7 of the couplings it misses by 0.08, so the others may be standing in for something else, and the results are rough.", "All of one atom's couplings add up to: V2 +4.11 meV.", "In the model this order is stable against every small turn, so no spiral, canting or other order lies lower.", "The magnons are from linear spin-wave theory without anisotropy. Their stiffness is the geometric mean of three principal values that run from 6.5 to 63 meV Å².", "The remaining notes are on the crystal's structure and ground state.", "The magnetic order is undecided, since the lowest states are too close to rank with confidence."]}, "run_times": {"this_property": ["r²SCAN+U single point, 22 runs (spin-polarised): from 26 s (34 atoms, 48 k-points) to 68 s (68 atoms, 24 k-points) on 16 vCPUs, summing to 16 min.", "UppASD, classical Heisenberg Monte Carlo temperature scan with the model's ground state and spin waves (2 spins and 9 couplings per cell, supercells of some thousands of spins): 21 s on 16 vCPUs (AMD EPYC).", "Together these used 4.5 vCPU-hours."]}}